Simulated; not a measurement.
{"formula": "CaMnFeP2", "space_group": "I-4m2", "property": "orbital make-up of the electronic states", "method": {"name": "r²SCAN, with Löwdin's projections of the states", "program": "our DFT code", "known_error": "In our tests on 61 crystals, our DFT code and VASP agreed within 0.05 eV on a centre and 1 point on a share nine times in ten, but another choice of orbitals often changes a share by 10 to 60% of itself, and typically moves a centre by 0.1 eV, or by 0.3 for an early metal's d and 0.7 for a metal's p."}, "notes": ["Our DFT code projects the states on free atoms' orbitals, made orthogonal by Löwdin's method, and our own script averages over energy, so counts and shares are approximate.", "A shell's centre is the mean energy of the middle 80% of its filled states, over all its element's atoms, and its marks are the means around their 10% and 90% points. Its count includes its share of the bonds, so a formally empty shell has one too.", "Energies are from the Fermi level, and states are counted down to −12 eV, or −17 for P 3p. A shell may have gaps between its marks, so its centre is a mean and needn't be a level. Weight in a distant band can pull a mark far out, and the centre too.", "Densities of states are of both spins, and are converged to about 5%, except beside narrow peaks and in dips. Those at the Fermi level are averaged over about 0.1 eV, so beside a steep edge they take in its tail.", "The rest of the states lies in shells that aren't named, such as most elements' outer s, or in no orbital, as between the atoms. Most metals' empty p shells aren't projected on, so their neighbours' counts and shares take in part of that weight.", "The empty d shell of Ca is projected on for the shares, and not for the counts.", "The d shell of Ca is wide enough to take in part of the neighbours' states, so its weight at the Fermi level can be too high.", "The remaining notes are on the crystal's structure and ground state.", "r²SCAN puts the magnetic metals Cr, Fe and Co too low in energy beside many of their compounds, so one that has been made can seem unstable, most of all where that element is among its competing phases.", "r²SCAN can give a metal moments that are too large, or that the real one lacks, and can choose the wrong order."], "caution": "The crystal's structure or ground state is in some doubt; see the notes after the results.", "structure": {"cell": {"a": 3.873, "c": 11.173}, "sites": [["Ca", "2a", 0, 0, 0], ["Mn", "2c", 0, 0.5, 0.25], ["Fe", "2d", 0, 0.5, 0.75], ["P", "4e", 0, 0, 0.3636]], "relaxed_in": "r²SCAN", "starting_structure": "a calculated one from the Open Quantum Materials Database"}, "values": {"filled_shells": {"Mn 3d": {"electrons_per_atom": 5.8, "centre_eV": -3.25, "lower_mark_eV": -5.3, "upper_mark_eV": -1.1}, "Fe 3d": {"electrons_per_atom": 6.9, "centre_eV": -2.64, "lower_mark_eV": -4.9, "upper_mark_eV": -0.5}, "P 3p": {"electrons_per_atom": 4.2, "centre_eV": -4.17, "lower_mark_eV": -6.0, "upper_mark_eV": -1.4}}, "states_at_the_fermi_level_per_eV_per_atom": 0.28, "mean_states_per_eV_per_atom_in_ranges_from_the_fermi_level": {"−1.5 to 0 eV": 0.55, "−0.3 to 0 eV": 0.4, "0 to 0.3 eV": 0.35, "0 to 1.5 eV": 0.75}, "shares_at_the_fermi_level_percent": {"Fe 3d": 59, "Mn 3d": 14, "P 3p": 8, "Ca 3d": 8, "the rest": 10}, "states_at_the_fermi_level_per_eV_per_atom_of_its_element": {"Ca 3d": 0.11, "Mn 3d": 0.2, "Fe 3d": 0.82, "P 3p": 0.058}}, "ground_state": {"method": "r²SCAN", "program": "our DFT code", "energy_above_hull_meV_per_atom": 84, "magnetic_order": "ferrimagnetic", "kind_of_order_is_decided_in_this_method": false}, "notes_on_the_results": {"notes": ["Within 1.5 eV of the Fermi level the density of states, per eV and atom and averaged over about 0.1 eV, is highest (1.06) at +1.20 eV. Within 1.5 eV of the Fermi level it is lowest (0.28) at the Fermi level.", "The remaining notes are on the crystal's structure and ground state.", "The magnetic order is undecided, since the lowest states are too close to rank with confidence."]}, "run_times": {"this_property": ["Our DFT code, r²SCAN single point with density of states, 2 runs (5 atoms, 10×10×10 k-mesh, 18×18×18 k-mesh for the density of states, spin-polarised): 40 to 43 s each on 16 vCPUs (AMD EPYC).", "Of these, the runs added for the analysis of the shells (methods run: r²SCAN) used 11 vCPU-minutes.", "Of these, the runs added for the analysis of the Fermi level (methods run: r²SCAN) used 11 vCPU-minutes.", "A calculation may also rest on runs that weren't added for it."]}}